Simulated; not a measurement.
{"formula": "SrAg2Te2", "space_group": "Pnma", "property": "electric field gradients and quadrupole couplings", "method": {"name": "r²SCAN+rVV10", "program": "dft", "known_error": "In our tests on 74 crystals, 83 quadrupole couplings of various elements lay typically 10% from the measured ones, and within 25% four times in five, though small ones can be far off."}, "notes": ["The gradients are for atoms at rest. Vzz is the tensor's principal value of largest size. A coupling is the size of eQVzz/h, for the isotope's tabulated quadrupole moment Q (Stone, IAEA, INDC(NDS)-0833, 2021). A site's number counts its element's sites in the structure's order.", "Spin–orbit coupling is left out, which can move the gradients at and beside Te. In our tests it moved some heavy elements' by next to nothing, and Bi's in Bi₂Se₃ by over half.", "The remaining notes are on the crystal's structure and ground state.", "r²SCAN+rVV10 puts Cu's and Ag's filled d levels too high, so such a compound's gap is typically 0.6 to 1.1 eV too narrow, and can close.", "With spin–orbit coupling a gap in r²SCAN+rVV10 is usually too narrow, so it needn't be nearer the real one than the gap without."], "caution": "Some of these results are doubtful; see the notes after them.", "values": {"sites": {"Ag1": {"Vzz_1e21_V_per_m2": 3.46, "asymmetry": 0.99}, "Ag2": {"Vzz_1e21_V_per_m2": 4.2, "asymmetry": 0.59}, "Sr": {"Vzz_1e21_V_per_m2": -2.84, "asymmetry": 0.59, "Vzz_axis": "towards a neighbouring Te", "isotope": "87Sr", "quadrupole_coupling_size_MHz": 20.9, "highest_NQR_line_MHz": 3.39}, "Te1": {"Vzz_1e21_V_per_m2": -19.7, "asymmetry": 0.94}, "Te2": {"Vzz_1e21_V_per_m2": -21.1, "asymmetry": 0.87}}}, "structure": {"cell": {"a": 10.874, "b": 4.522, "c": 11.517}, "sites": [["Ag", "4c", 0.0461, 0.25, 0.056], ["Ag", "4c", 0.0584, 0.25, 0.5623], ["Sr", "4c", 0.2566, 0.25, 0.2963], ["Te", "4c", 0.302, 0.25, 0.0088], ["Te", "4c", 0.485, 0.25, 0.6987]], "relaxed_in": "r²SCAN+rVV10", "starting_structure": "a guess, made by putting other elements into another crystal's structure, and relaxing or resizing it with learned potentials"}, "ground_state": {"method": "r²SCAN+rVV10", "program": "dft", "energy_above_hull_meV_per_atom": 44, "magnetic_order": "none"}, "notes_on_the_results": {"notes": ["Where the asymmetry is near 1, Vzz's sign and axis say little.", "The remaining notes are on the crystal's structure and ground state.", "Another structure of this formula, one from OQMD in space group P-3m1, lies 23 meV per atom below the crystal.", "The ground state's band edges weren't searched for again with spin–orbit coupling, so its gap with that may be too wide."]}, "run_times": {"this_property": ["r²SCAN+rVV10 single point with electric field gradients (20 atoms, 72 k-points): 16 s on 16 vCPUs (AMD EPYC)."]}}